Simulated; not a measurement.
{"formula": "Rh6IrGa", "space_group": "P4/mmm", "property": "relaxed structure and formation energy", "method": {"name": "r²SCAN", "program": "dft", "known_error": "On alloys and other crystals with few anions or none in our tests, it missed measured formation enthalpies by 0.05 eV per atom and volumes by 1.5% on average. Its competing phases and elements may have used any of our builds. Put on one zero, their energies agreed within 0.13 meV per atom in nine of ten, but about one magnetic run in fifty ended in another state."}, "notes": ["A learned potential took the relaxation's first steps, and DFT finished it. No distortion of lower symmetry was looked for, except any that an order of spins or orbitals brings, so the crystal may be unstable against one.", "The values with spin–orbit coupling rest on a further run, with no atom moved. All the others leave it out.", "The hull is built from a list of measured and predicted phases of these elements, in the same method. Most of those were relaxed by a learned potential and then loosely by DFT, which in a few left the potential's cell as it was.", "In our tests the cohesive energies of 22 transition metals missed by 0.4 eV per atom on average, and a compound carries its elements' errors in proportion.", "The states at the Fermi level are averaged over about 0.1 eV.", "A label such as Rh1 counts that element's sites, in the structure's order.", "The formation energy is relative to fcc Rh, fcc Ir and α-Ga.", "Our list of phases has no other structure of this formula, so none was compared."], "values": {"formation_energy_eV_per_atom": -0.184, "energy_above_hull_meV_per_atom": 10, "cohesive_energy_eV_per_atom": 5.51, "band_gap_eV": 0.0, "states_at_fermi_level_per_eV_per_atom": 0.78, "unenhanced_sommerfeld_coefficient_mJ_per_K2_per_mol_of_atoms": 1.84, "density_g_per_cm3": 13.22, "volume_Å3_per_atom": 13.8, "magnetic_order": "none", "formation_energy_with_spin_orbit_eV_per_atom": -0.187, "band_gap_with_spin_orbit_eV": 0.0, "states_at_fermi_level_with_spin_orbit_per_eV_per_atom": 0.82, "dimensions_of_bonding": 3, "is_polar": false, "nearest_neighbours_Å": {"Rh–Ir": 2.67, "Rh–Rh": 2.67, "Rh–Ga": 2.69}, "neighbours": {"Rh1": "8 Rh at 2.67 Å and 4 Ir at 2.69 Å [cuboctahedron]", "Rh2": "4 Ga at 2.69 Å and 8 Rh at 2.71 Å [cuboctahedron]", "Rh3": "8 Rh (2 at 2.67, 4 at 2.69 and 2 at 2.71 Å), 2 Ir at 2.67 Å and 2 Ga at 2.71 Å [cuboctahedron]", "Ir": "12 Rh (8 at 2.67 and 4 at 2.69 Å) [cuboctahedron]", "Ga": "12 Rh (4 at 2.69 and 8 at 2.71 Å) [cuboctahedron]"}, "shortest_distances_of_other_pairs_Å": {"Ir–Ir": 3.8, "Ga–Ga": 3.8, "Ir–Ga": 3.82}, "lowest_mixture_of_other_formulas": [{"formula": "Rh4Ir", "space_group": "I4/m", "share_of_atoms": 0.625, "formation_energy_eV_per_atom": -0.018, "structure_is_from": "Alexandria"}, {"formula": "Rh2Ga", "space_group": "Pnma", "share_of_atoms": 0.375, "formation_energy_eV_per_atom": -0.487, "structure_is_from": "Alexandria"}], "energy_above_that_mixture_meV_per_atom": 10}, "structure": {"cell": {"a": 3.804, "c": 7.63}, "sites": [["Rh", "1a", 0, 0, 0], ["Rh", "1b", 0, 0, 0.5], ["Rh", "4i", 0, 0.5, 0.2465], ["Ir", "1c", 0.5, 0.5, 0], ["Ga", "1d", 0.5, 0.5, 0.5]], "relaxed_in": "r²SCAN", "before_relaxation": {"source": "a calculated one from the Alexandria database", "space_group": "P4/mmm", "cell": {"a": 3.848, "c": 7.692}, "sites": [["Rh", "1a", 0, 0, 0], ["Rh", "1b", 0, 0, 0.5], ["Rh", "4i", 0, 0.5, 0.246], ["Ir", "1c", 0.5, 0.5, 0], ["Ga", "1d", 0.5, 0.5, 0.5]]}}, "notes_on_the_results": {"notes": ["No lower state came from starting with parallel or opposed spins."]}, "run_times": {"relaxation_and_ground_state": ["The learned potential PET-MAD, first guess at the structure, which DFT may not use (8 atoms): 13 s on 4 vCPUs (AMD EPYC).", "r²SCAN single point, 12 runs: from 6 s (8 atoms, 294 k-points, light settings) to 20 s (16 atoms, 196 k-points, spin-polarised, light settings) on 4 vCPUs (AMD EPYC), summing to 2.2 min.", "r²SCAN single point (16 atoms, 192 k-points, spin-polarised, light settings): 16 s on 16 vCPUs (AMD EPYC).", "r²SCAN relaxation (8 atoms, 384 k-points, 5 steps): 14 s on 4 vCPUs (AMD EPYC).", "r²SCAN single point with band energies (8 atoms, 384 k-points, bands at 175 k-points): 15 s on 4 vCPUs (AMD EPYC).", "r²SCAN single point with density of states (8 atoms, 216 k-points, 1,728-point k-mesh for the density of states): 14 s on 4 vCPUs (AMD EPYC).", "r²SCAN+SOC single point with density of states (8 atoms, 216 k-points, 1,728-point k-mesh for the density of states): 19 s on 16 vCPUs (AMD EPYC).", "Together these used 22 vCPU-minutes."]}}